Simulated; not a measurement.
{"formula": "Y2GaSi2", "space_group": "C2/m", "property": "Bader charges", "method": {"name": "r²SCAN, with Bader's analysis of the density", "program": "our DFT code", "known_error": "In our tests on over 100 crystals, our DFT code's and VASP's mean charges of an element differed by 0.01 e in the median, and by about 0.3 e at most, in perchlorates, where our DFT code's match a calculation with all the electrons."}, "notes": ["Sites are numbered by element in the order of the structure's list, and are given only where an element's atoms differ by 0.05 e or more.", "A Bader charge is not an oxidation state: in a salt it's usually smaller, and in an alloy it also counts how the atoms share the space.", "Our own script averages the atoms' charges, and gives any maximum of the density on a bond between two like atoms of a non-metal or metalloid to those atoms.", "Electrons between the atoms, as in an electride, count as an atom's unless the density has a maximum there."], "values": {"mean_charges_e": {"Y": 1.56, "Ga": -0.75, "Si": -1.18}, "charges_of_unlike_sites_e": {"Y1": 1.51, "Y2": 1.61, "Si1": -0.97, "Si2": -1.39}, "mean_basin_volumes_Å3": {"Y": 16.5, "Ga": 21.0, "Si": 24.5}}, "structure": {"cell": {"a": 10.669, "b": 4.145, "c": 10.438, "beta": 116.76}, "sites": [["Y", "4i", 0.1034, 0, 0.4064], ["Y", "4i", 0.2943, 0, 0.8523], ["Ga", "4i", 0.4381, 0, 0.1924], ["Si", "4i", 0.0344, 0, 0.9101], ["Si", "4i", 0.3777, 0, 0.3911]], "relaxed_in": "r²SCAN", "starting_structure": "a calculated one from the Alexandria database"}, "ground_state": {"method": "r²SCAN", "program": "our DFT code", "energy_above_hull_meV_per_atom": 47, "magnetic_order": "none"}, "run_times": {"this_property": ["Our DFT code, r²SCAN single point with Bader charges (10 atoms, 480 k-points): 7 s on 16 vCPUs (AMD EPYC)."]}}